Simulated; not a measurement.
{"formula": "HfTaFe", "space_group": "I4mm", "property": "optical response and colour of a metal", "method": {"name": "r²SCAN", "program": "dft", "known_error": "In our tests on 21 metals, its reflectance near 633 nm missed the measured one by 4 percentage points in the median, but by 19 to 28 in copper, TiN and AuAl₂, and in an earlier test by 38 in VN."}, "notes": ["The spectrum is that of independent particles, without local fields or spin–orbit coupling. The free electrons' damping isn't calculated, but taken as 0.1 eV. The transitions between bands are smeared by 0.1 eV, and their lifetimes, which would smooth peaks and dips, are left out.", "A reflectance is a flat surface's at normal incidence, and the colour is that of its mirror reflection in daylight. They and ε are means over polarisations. The film is free-standing and has that mean ε, and the sunlight is AM1.5G. The sphere is far smaller than the wavelength, and a value for a range is a mean over photon energy.", "These are the figures of the magnetic order that is given, and can change much with that order. The plasma energy and colour can be far off if the moments are false.", "The lowest plasmon is taken as the first energy at which ε₁ rises through zero with an ε₂ under 2, or under 5 if that zero is sharp. The strongest peak of energy loss can lie far higher. Over 8 eV ε₁ often grazes zero, so the plasmon can be many eV wide, and another zero could have counted. Its energy hasn't been tested against measurement.", "The remaining notes are on the crystal's structure and ground state.", "r²SCAN puts the magnetic metals Cr, Fe and Co too low in energy beside many of their compounds, so one that has been made can seem unstable, most of all where that element is among its competing phases.", "r²SCAN can give a metal moments that are too large, or that the real one lacks, and can choose the wrong order."], "structure": {"cell": {"a": 3.137, "c": 10.151}, "sites": [["Hf", "2a", 0, 0, 0], ["Ta", "2a", 0, 0, 0.304], ["Fe", "2a", 0, 0, 0.6647]], "relaxed_in": "r²SCAN", "starting_structure": "a calculated one from the Alexandria database"}, "values": {"unscreened_plasma_energy_of_free_electrons_eV": 4.77, "least_unscreened_plasma_energy_over_polarisations_eV": 4.32, "polarisation_of_plasmon_and_onset": "across c", "lowest_plasmon_eV": 19.98, "interband_onset_eV": null, "reflectance_percent": {"450 nm": 53, "550 nm": 55, "633 nm": 60, "650 nm": 60}, "permittivity_at_633_nm": {"ε1": 0.51, "ε2": 29}, "interband_ε2": {"0.5 eV": 43, "0.75 eV": 34, "1 eV": 30, "1.25 eV": 28, "1.5 eV": 28, "2 eV": 28, "3 eV": 20, "5 eV": 10}, "colour_CIELAB": {"L*": 80, "a*": 2, "b*": 2, "C*": 3}, "sunlight_absorbed_by_an_opaque_piece_percent": 41, "daylight_through_a_10_nm_film_percent": 18, "width_of_hyperbolic_range_eV": 0.0, "absorption_of_a_small_sphere_in_water_um2_per_um3": {"400 to 700 nm": 11, "700 to 1350 nm": 4.3}, "mean_interband_ε2_from_800_to_2500_nm": 31}, "ground_state": {"method": "r²SCAN", "program": "dft", "energy_above_hull_meV_per_atom": 96, "magnetic_order": "ferromagnetic"}, "notes_on_the_results": {"notes": ["The free electrons' plasma energy is 4.77 eV (5.0 across c and 4.3 along c). The plasmon is given for light polarised across c, where the crystal conducts best. That polarisation's ε₁ first rises through zero at 0.87 eV, but with an ε₂ of 33 that is too damped to count as a plasmon. The lowest zero that is sharp, or has little loss, is the plasmon at 19.98 eV.", "For light polarised across c, the ε₂ of the transitions between bands is already over 1 at 0.3 eV, the lowest energy that is looked at, so no onset is given. A clear window, in which it stays under 1 just above the plasmon, is looked for only where the plasmon lies under 5 eV.", "At 633 nm, by axis, ε is 2.2 + 30i across c and −2.8 + 28i along c. Depending on the polarisation, it reflects 59% across c and 61% along c, a contrast of 2 points.", "The absorption of a small sphere of it in water has no strong, clear peak between 0.5 and 5 eV, but rises to 51 μm² per μm³ by 5 eV. The sphere's plasmon needs ε₁ near −3.5 and a small ε₂.", "From 2.70 eV to 3.23 eV, ε₁ is negative for one polarisation and positive for another, and that is the widest of several such stretches. But to count as hyperbolic it has to be larger in size than ε₂ in both, and no such range is 0.05 eV wide. Within that stretch it comes nearest at 3.04 eV, where ε is −2.5 + 20i across c and 3.2 + 21i along c."]}, "run_times": {"this_property": ["r²SCAN single point with independent-particle optics (3 atoms, 4,608 k-points, 60 bands, k·p interpolation between the k-points, spin-polarised): 3.0 min on 4 vCPUs (Intel Xeon)."]}}